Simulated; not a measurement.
{"series": "On LiF(100), a reagent hands one Br to one Li atom, and leaves with one of the surface's halogen atoms", "what_changes": "the reagent", "about": "These values are gathered from the members' own records, and the series may have further members that aren't given here. A pair of members is compared in the methods that have both. The methods disagree on it if two put it in opposite orders, each by more than any stated margin, and it's otherwise too close to tell if one is within that margin. Signs are counted likewise. A percentage is null where the mean size is within the margin. Agreement between methods doesn't show that they're right.", "quantities": [{"quantity": "the barrier from the lowest earlier minimum on the surface to the saddle, in eV", "methods_and_checks": ["A model of a step in thermal atomic layer etching. Materials and reagents are varied systematically, so this pair needn't be a known or workable etch. A star marks what is bound to the surface. Each gas is the one written molecule, though some would condense or form dimers, as those of Al and Ga do strongly. Plane-wave PAW DFT on slabs in the DFT code, with no zero-point terms. A learned potential proposed the structures, r²SCAN+rVV10 converged them, and any other method is a single point on those. This sort missed our check against the temperatures at which chlorosilanes begin to exchange Cl for F on fluoride powders, which tests only an order. Over 14 cases, the path's highest point over the free reagent in r²SCAN+rVV10 put 16 of 22 like pairs (73%) in the measured order, where the mark was 75% and chance gives 50%. No other reagent or sort of surface was tested. Si(CH₃)₄, which doesn't react, lay above SiCl₄ on 5 of the 5 fluorides that have both values, where the mark was 5 of 6. No single step's measured barrier was found. RPBE has no dispersion term, so can put a state that dispersion binds, as it does a large adsorbed molecule, far too high. The methods' agreement is therefore also counted without it. A search with twice the effort and another seed led DFT to a highest saddle or a product over 0.1 eV lower in 8 of 28 repeated cases (by up to 1.19 eV), and to another sort of outcome in 3. On bare oxides alone, it found a lower one in 4 of 7. "], "members": [{"member": "BBr₃", "note": "F* + BBr₃ → Br* + BFBr₂. B goes to a bridging F of the same Li atom. Its own record lists a doubt. Its saddle is very loose, or another motion's.", "r²SCAN+rVV10": 0.49, "HSE06-D3(BJ)": 0.5, "rev-vdW-DF2": 0.45, "RPBE": 0.25, "ωB97M-V": 0.5}, {"member": "HBr", "note": "F* + HBr → Br* + HF. H goes to a bridging F of the same Li atom. A learned potential found a lower route with no saddle. A second try's path, which wasn't taken, has its top 0.2 eV lower in r²SCAN+rVV10, so there may be an easier way. Its own record lists a doubt. Its saddle is very loose, or another motion's.", "r²SCAN+rVV10": 0.78, "HSE06-D3(BJ)": 0.68, "rev-vdW-DF2": 0.76, "RPBE": 0.62, "ωB97M-V": 0.76}, {"member": "SiBr(CH₃)₃", "note": "F* + SiBr(CH₃)₃ → Br* + SiF(CH₃)₃. Si goes to a bridging F of the same Li atom. In r²SCAN+rVV10 this path's own products lie 0.4 eV above the saddle. Its path ends far above the lowest product."}, {"member": "SiBr₄", "note": "F* + SiBr₄ → Br* + SiFBr₃. Si goes to a bridging F of the same Li atom. Its own record lists a doubt. Its saddle is very loose, or another motion's.", "r²SCAN+rVV10": 0.9, "HSE06-D3(BJ)": 0.85, "rev-vdW-DF2": 0.93, "RPBE": 1.03, "ωB97M-V": 0.9}, {"member": "TiBr₄", "note": "F* + TiBr₄ → Br* + TiFBr₃. Ti goes to a bridging F of the same Li atom. In r²SCAN+rVV10 this path's own products lie 0.5 eV above the saddle. Only a part of the step has a saddle."}], "agreement": {"margin": 0.03, "all methods but RPBE": {"on_each_member's_sign": {"agree": 3, "disagree": 0}, "on_each_pair's_order": {"agree": 3, "disagree": 0}}, "all methods": {"on_each_member's_sign": {"agree": 3, "disagree": 0}, "on_each_pair's_order": {"agree": 3, "disagree": 0}}, "HSE06-D3(BJ) against r²SCAN+rVV10": {"on_each_member's_sign": {"agree": 3, "disagree": 0}, "on_each_pair's_order": {"agree": 3, "disagree": 0}, "mean_difference": -0.0467, "mean_absolute_difference_as_percent_of_the_mean_size": 7.4, "mean_absolute_difference_in_changes_between_members_as_percent_of_their_mean_size": 26.8}, "rev-vdW-DF2 against r²SCAN+rVV10": {"on_each_member's_sign": {"agree": 3, "disagree": 0}, "on_each_pair's_order": {"agree": 3, "disagree": 0}, "mean_difference": -0.01, "mean_absolute_difference_as_percent_of_the_mean_size": 4.1, "mean_absolute_difference_in_changes_between_members_as_percent_of_their_mean_size": 17.1}, "ωB97M-V against r²SCAN+rVV10": {"on_each_member's_sign": {"agree": 3, "disagree": 0}, "on_each_pair's_order": {"agree": 3, "disagree": 0}, "mean_difference": -0.00333, "mean_absolute_difference_as_percent_of_the_mean_size": 1.4, "mean_absolute_difference_in_changes_between_members_as_percent_of_their_mean_size": 7.3}, "RPBE against r²SCAN+rVV10": {"on_each_member's_sign": {"agree": 3, "disagree": 0}, "on_each_pair's_order": {"agree": 3, "disagree": 0}, "mean_difference": -0.09, "mean_absolute_difference_as_percent_of_the_mean_size": 24.4, "mean_absolute_difference_in_changes_between_members_as_percent_of_their_mean_size": 90.2}}}, {"quantity": "the largest rise on the whole way from the reactants to the products, any desorption included, in eV", "methods_and_checks": ["A model of a step in thermal atomic layer etching. Materials and reagents are varied systematically, so this pair needn't be a known or workable etch. A star marks what is bound to the surface. Each gas is the one written molecule, though some would condense or form dimers, as those of Al and Ga do strongly. Plane-wave PAW DFT on slabs in the DFT code, with no zero-point terms. A learned potential proposed the structures, r²SCAN+rVV10 converged them, and any other method is a single point on those. This sort missed our check against the temperatures at which chlorosilanes begin to exchange Cl for F on fluoride powders, which tests only an order. Over 14 cases, the path's highest point over the free reagent in r²SCAN+rVV10 put 16 of 22 like pairs (73%) in the measured order, where the mark was 75% and chance gives 50%. No other reagent or sort of surface was tested. Si(CH₃)₄, which doesn't react, lay above SiCl₄ on 5 of the 5 fluorides that have both values, where the mark was 5 of 6. No single step's measured barrier was found. RPBE has no dispersion term, so can put a state that dispersion binds, as it does a large adsorbed molecule, far too high. The methods' agreement is therefore also counted without it. A search with twice the effort and another seed led DFT to a highest saddle or a product over 0.1 eV lower in 8 of 28 repeated cases (by up to 1.19 eV), and to another sort of outcome in 3. On bare oxides alone, it found a lower one in 4 of 7. "], "members": [{"member": "BBr₃", "note": "F* + BBr₃ → Br* + BFBr₂. B goes to a bridging F of the same Li atom. In r²SCAN+rVV10 it is the leaving molecule's desorption (with any later settling of the surface), after the exchange, from the most strongly bound state that a separate search found, into which no path was calculated. Along the path alone it's 0.49 eV. Its own record lists a doubt.", "r²SCAN+rVV10": 0.9, "HSE06-D3(BJ)": 1.09, "rev-vdW-DF2": 0.66, "RPBE": 0.52, "ωB97M-V": 0.88}, {"member": "HBr", "note": "F* + HBr → Br* + HF. H goes to a bridging F of the same Li atom. A learned potential found a lower route with no saddle. A second try's path, which wasn't taken, has its top 0.2 eV lower in r²SCAN+rVV10, so there may be an easier way. Its own record lists a doubt. Its saddle is very loose, or another motion's.", "r²SCAN+rVV10": 0.78, "HSE06-D3(BJ)": 0.68, "rev-vdW-DF2": 0.76, "RPBE": 0.62, "ωB97M-V": 0.76}, {"member": "SiBr(CH₃)₃", "note": "F* + SiBr(CH₃)₃ → Br* + SiF(CH₃)₃. Si goes to a bridging F of the same Li atom. In r²SCAN+rVV10 this path's own products lie 0.4 eV above the saddle. Its path ends far above the lowest product."}, {"member": "SiBr₄", "note": "F* + SiBr₄ → Br* + SiFBr₃. Si goes to a bridging F of the same Li atom. Its own record lists a doubt. Its saddle is very loose, or another motion's.", "r²SCAN+rVV10": 0.9, "HSE06-D3(BJ)": 0.85, "rev-vdW-DF2": 0.93, "RPBE": 1.31, "ωB97M-V": 0.9}, {"member": "TiBr₄", "note": "F* + TiBr₄ → Br* + TiFBr₃. Ti goes to a bridging F of the same Li atom. In r²SCAN+rVV10 this path's own products lie 0.5 eV above the saddle. Only a part of the step has a saddle, so this path may rise further.", "r²SCAN+rVV10": 0.64, "HSE06-D3(BJ)": 0.9, "rev-vdW-DF2": 0.57, "RPBE": 0.6, "ωB97M-V": 0.54}], "agreement": {"margin": 0.03, "all methods but RPBE": {"on_each_member's_sign": {"agree": 4, "disagree": 0}, "on_each_pair's_order": {"agree": 2, "disagree": 4}}, "all methods": {"on_each_member's_sign": {"agree": 4, "disagree": 0}, "on_each_pair's_order": {"agree": 1, "disagree": 5}}, "HSE06-D3(BJ) against r²SCAN+rVV10": {"on_each_member's_sign": {"agree": 4, "disagree": 0}, "on_each_pair's_order": {"agree": 3, "disagree": 2, "too_close_to_tell": 1}, "mean_difference": 0.075, "mean_absolute_difference_as_percent_of_the_mean_size": 18.6, "mean_absolute_difference_in_changes_between_members_as_percent_of_their_mean_size": 146.7}, "rev-vdW-DF2 against r²SCAN+rVV10": {"on_each_member's_sign": {"agree": 4, "disagree": 0}, "on_each_pair's_order": {"agree": 4, "disagree": 1, "too_close_to_tell": 1}, "mean_difference": -0.075, "mean_absolute_difference_as_percent_of_the_mean_size": 11.2, "mean_absolute_difference_in_changes_between_members_as_percent_of_their_mean_size": 95.6}, "ωB97M-V against r²SCAN+rVV10": {"on_each_member's_sign": {"agree": 4, "disagree": 0}, "on_each_pair's_order": {"agree": 5, "disagree": 0, "too_close_to_tell": 1}, "mean_difference": -0.035, "mean_absolute_difference_as_percent_of_the_mean_size": 4.3, "mean_absolute_difference_in_changes_between_members_as_percent_of_their_mean_size": 33.3}, "RPBE against r²SCAN+rVV10": {"on_each_member's_sign": {"agree": 4, "disagree": 0}, "on_each_pair's_order": {"agree": 2, "disagree": 2, "too_close_to_tell": 2}, "mean_difference": -0.0425, "mean_absolute_difference_as_percent_of_the_mean_size": 30.7, "mean_absolute_difference_in_changes_between_members_as_percent_of_their_mean_size": 276.7}}}, {"quantity": "the saddle's energy from the gas, in eV", "methods_and_checks": ["A model of a step in thermal atomic layer etching. Materials and reagents are varied systematically, so this pair needn't be a known or workable etch. A star marks what is bound to the surface. Each gas is the one written molecule, though some would condense or form dimers, as those of Al and Ga do strongly. Plane-wave PAW DFT on slabs in the DFT code, with no zero-point terms. A learned potential proposed the structures, r²SCAN+rVV10 converged them, and any other method is a single point on those. This sort missed our check against the temperatures at which chlorosilanes begin to exchange Cl for F on fluoride powders, which tests only an order. Over 14 cases, the path's highest point over the free reagent in r²SCAN+rVV10 put 16 of 22 like pairs (73%) in the measured order, where the mark was 75% and chance gives 50%. No other reagent or sort of surface was tested. Si(CH₃)₄, which doesn't react, lay above SiCl₄ on 5 of the 5 fluorides that have both values, where the mark was 5 of 6. No single step's measured barrier was found. RPBE has no dispersion term, so can put a state that dispersion binds, as it does a large adsorbed molecule, far too high. The methods' agreement is therefore also counted without it. A search with twice the effort and another seed led DFT to a highest saddle or a product over 0.1 eV lower in 8 of 28 repeated cases (by up to 1.19 eV), and to another sort of outcome in 3. On bare oxides alone, it found a lower one in 4 of 7. "], "members": [{"member": "BBr₃", "note": "F* + BBr₃ → Br* + BFBr₂. B goes to a bridging F of the same Li atom. Its own record lists a doubt.", "r²SCAN+rVV10": -0.34, "HSE06-D3(BJ)": -0.59, "rev-vdW-DF2": -0.2, "RPBE": 0.52, "ωB97M-V": -0.34}, {"member": "HBr", "note": "F* + HBr → Br* + HF. H goes to a bridging F of the same Li atom. A learned potential found a lower route with no saddle. A second try's path, which wasn't taken, has its top 0.2 eV lower in r²SCAN+rVV10, so there may be an easier way. Its own record lists a doubt. Its saddle is very loose, or another motion's.", "r²SCAN+rVV10": 0.46, "HSE06-D3(BJ)": 0.29, "rev-vdW-DF2": 0.5, "RPBE": 0.62, "ωB97M-V": 0.55}, {"member": "SiBr(CH₃)₃", "note": "F* + SiBr(CH₃)₃ → Br* + SiF(CH₃)₃. Si goes to a bridging F of the same Li atom. In r²SCAN+rVV10 this path's own products lie 0.4 eV above the saddle. Its path ends far above the lowest product."}, {"member": "SiBr₄", "note": "F* + SiBr₄ → Br* + SiFBr₃. Si goes to a bridging F of the same Li atom. Its own record lists a doubt. Its saddle is very loose, or another motion's.", "r²SCAN+rVV10": 0.45, "HSE06-D3(BJ)": 0.06, "rev-vdW-DF2": 0.59, "RPBE": 1.31, "ωB97M-V": 0.46}, {"member": "TiBr₄", "note": "F* + TiBr₄ → Br* + TiFBr₃. Ti goes to a bridging F of the same Li atom. In r²SCAN+rVV10 this path's own products lie 0.5 eV above the saddle. Only a part of the step has a saddle."}], "agreement": {"margin": 0.03, "all methods but RPBE": {"on_each_member's_sign": {"agree": 3, "disagree": 0}, "on_each_pair's_order": {"agree": 2, "disagree": 1}}, "all methods": {"on_each_member's_sign": {"agree": 2, "disagree": 1}, "on_each_pair's_order": {"agree": 2, "disagree": 1}}, "HSE06-D3(BJ) against r²SCAN+rVV10": {"on_each_member's_sign": {"agree": 3, "disagree": 0}, "on_each_pair's_order": {"agree": 2, "disagree": 0, "too_close_to_tell": 1}, "mean_difference": -0.27, "mean_absolute_difference_as_percent_of_the_mean_size": 64.8, "mean_absolute_difference_in_changes_between_members_as_percent_of_their_mean_size": 27.5}, "rev-vdW-DF2 against r²SCAN+rVV10": {"on_each_member's_sign": {"agree": 3, "disagree": 0}, "on_each_pair's_order": {"agree": 2, "disagree": 0, "too_close_to_tell": 1}, "mean_difference": 0.107, "mean_absolute_difference_as_percent_of_the_mean_size": 25.6, "mean_absolute_difference_in_changes_between_members_as_percent_of_their_mean_size": 12.5}, "ωB97M-V against r²SCAN+rVV10": {"on_each_member's_sign": {"agree": 3, "disagree": 0}, "on_each_pair's_order": {"agree": 2, "disagree": 0, "too_close_to_tell": 1}, "mean_difference": 0.0333, "mean_absolute_difference_as_percent_of_the_mean_size": 8.0, "mean_absolute_difference_in_changes_between_members_as_percent_of_their_mean_size": 11.3}, "RPBE against r²SCAN+rVV10": {"on_each_member's_sign": {"agree": 2, "disagree": 1}, "on_each_pair's_order": {"agree": 2, "disagree": 0, "too_close_to_tell": 1}, "mean_difference": 0.627, "mean_absolute_difference_as_percent_of_the_mean_size": 150.4, "mean_absolute_difference_in_changes_between_members_as_percent_of_their_mean_size": 87.5}}}, {"quantity": "the adsorption energy, in eV", "methods_and_checks": ["A model of a step in thermal atomic layer etching. Materials and reagents are varied systematically, so this pair needn't be a known or workable etch. A star marks what is bound to the surface. Each gas is the one written molecule, though some would condense or form dimers, as those of Al and Ga do strongly. Plane-wave PAW DFT on slabs in the DFT code, with no zero-point terms. A learned potential proposed the structures, r²SCAN+rVV10 converged them, and any other method is a single point on those. This sort missed our check against the temperatures at which chlorosilanes begin to exchange Cl for F on fluoride powders, which tests only an order. Over 14 cases, the path's highest point over the free reagent in r²SCAN+rVV10 put 16 of 22 like pairs (73%) in the measured order, where the mark was 75% and chance gives 50%. No other reagent or sort of surface was tested. Si(CH₃)₄, which doesn't react, lay above SiCl₄ on 5 of the 5 fluorides that have both values, where the mark was 5 of 6. No single step's measured barrier was found. RPBE has no dispersion term, so can put a state that dispersion binds, as it does a large adsorbed molecule, far too high. The methods' agreement is therefore also counted without it. A search with twice the effort and another seed led DFT to a highest saddle or a product over 0.1 eV lower in 8 of 28 repeated cases (by up to 1.19 eV), and to another sort of outcome in 3. On bare oxides alone, it found a lower one in 4 of 7. "], "members": [{"member": "BBr₃", "note": "F* + BBr₃ → Br* + BFBr₂. The gas is bound as an adduct, by its B to the surface's F. Its own record lists a doubt.", "r²SCAN+rVV10": -0.86, "HSE06-D3(BJ)": -1.18, "rev-vdW-DF2": -0.66, "RPBE": 0.06, "ωB97M-V": -0.89}, {"member": "HBr", "note": "F* + HBr → Br* + HF. Its own record lists a doubt.", "r²SCAN+rVV10": -0.32, "HSE06-D3(BJ)": -0.39, "rev-vdW-DF2": -0.26, "RPBE": 0.0, "ωB97M-V": -0.21}, {"member": "SiBr(CH₃)₃", "note": "F* + SiBr(CH₃)₃ → Br* + SiF(CH₃)₃. Its own record lists a doubt.", "r²SCAN+rVV10": -0.33, "HSE06-D3(BJ)": -0.59, "rev-vdW-DF2": -0.24, "RPBE": 0.34, "ωB97M-V": -0.32}, {"member": "SiBr₄", "note": "F* + SiBr₄ → Br* + SiFBr₃. Its own record lists a doubt.", "r²SCAN+rVV10": -0.45, "HSE06-D3(BJ)": -0.79, "rev-vdW-DF2": -0.34, "RPBE": 0.29, "ωB97M-V": -0.45}, {"member": "TiBr₄", "note": "F* + TiBr₄ → Br* + TiFBr₃. The gas is bound as an adduct, by its Ti to the surface's F.", "r²SCAN+rVV10": -0.49, "HSE06-D3(BJ)": -0.92, "rev-vdW-DF2": -0.28, "RPBE": 0.52, "ωB97M-V": -0.49}], "agreement": {"margin": 0.03, "all methods but RPBE": {"on_each_member's_sign": {"agree": 5, "disagree": 0}, "on_each_pair's_order": {"agree": 7, "disagree": 1, "too_close_to_tell": 2}}, "all methods": {"on_each_member's_sign": {"agree": 0, "disagree": 4, "too_close_to_tell": 1}, "on_each_pair's_order": {"agree": 4, "disagree": 6}}, "HSE06-D3(BJ) against r²SCAN+rVV10": {"on_each_member's_sign": {"agree": 5, "disagree": 0}, "on_each_pair's_order": {"agree": 9, "disagree": 0, "too_close_to_tell": 1}, "mean_difference": -0.284, "mean_absolute_difference_as_percent_of_the_mean_size": 58.0, "mean_absolute_difference_in_changes_between_members_as_percent_of_their_mean_size": 64.5}, "rev-vdW-DF2 against r²SCAN+rVV10": {"on_each_member's_sign": {"agree": 5, "disagree": 0}, "on_each_pair's_order": {"agree": 7, "disagree": 1, "too_close_to_tell": 2}, "mean_difference": 0.134, "mean_absolute_difference_as_percent_of_the_mean_size": 27.3, "mean_absolute_difference_in_changes_between_members_as_percent_of_their_mean_size": 33.1}, "ωB97M-V against r²SCAN+rVV10": {"on_each_member's_sign": {"agree": 5, "disagree": 0}, "on_each_pair's_order": {"agree": 9, "disagree": 0, "too_close_to_tell": 1}, "mean_difference": 0.018, "mean_absolute_difference_as_percent_of_the_mean_size": 6.1, "mean_absolute_difference_in_changes_between_members_as_percent_of_their_mean_size": 23.4}, "RPBE against r²SCAN+rVV10": {"on_each_member's_sign": {"agree": 0, "disagree": 4, "too_close_to_tell": 1}, "on_each_pair's_order": {"agree": 4, "disagree": 5, "too_close_to_tell": 1}, "mean_difference": 0.732, "mean_absolute_difference_as_percent_of_the_mean_size": 149.4, "mean_absolute_difference_in_changes_between_members_as_percent_of_their_mean_size": 131.5}}}, {"quantity": "the reaction energy, in eV", "methods_and_checks": ["A model of a step in thermal atomic layer etching. Materials and reagents are varied systematically, so this pair needn't be a known or workable etch. A star marks what is bound to the surface. Each gas is the one written molecule, though some would condense or form dimers, as those of Al and Ga do strongly. Plane-wave PAW DFT on slabs in the DFT code, with no zero-point terms. A learned potential proposed the structures, r²SCAN+rVV10 converged them, and any other method is a single point on those. This sort missed our check against the temperatures at which chlorosilanes begin to exchange Cl for F on fluoride powders, which tests only an order. Over 14 cases, the path's highest point over the free reagent in r²SCAN+rVV10 put 16 of 22 like pairs (73%) in the measured order, where the mark was 75% and chance gives 50%. No other reagent or sort of surface was tested. Si(CH₃)₄, which doesn't react, lay above SiCl₄ on 5 of the 5 fluorides that have both values, where the mark was 5 of 6. No single step's measured barrier was found. RPBE has no dispersion term, so can put a state that dispersion binds, as it does a large adsorbed molecule, far too high. The methods' agreement is therefore also counted without it. A search with twice the effort and another seed led DFT to a highest saddle or a product over 0.1 eV lower in 8 of 28 repeated cases (by up to 1.19 eV), and to another sort of outcome in 3. On bare oxides alone, it found a lower one in 4 of 7. "], "members": [{"member": "BBr₃", "note": "F* + BBr₃ → Br* + BFBr₂. Its own record lists a doubt.", "r²SCAN+rVV10": -0.36, "HSE06-D3(BJ)": -0.54, "rev-vdW-DF2": -0.23, "RPBE": -0.14, "ωB97M-V": -0.43}, {"member": "HBr", "note": "F* + HBr → Br* + HF. Its own record lists a doubt.", "r²SCAN+rVV10": 0.33, "HSE06-D3(BJ)": 0.06, "rev-vdW-DF2": 0.41, "RPBE": 0.48, "ωB97M-V": 0.28}, {"member": "SiBr(CH₃)₃", "note": "F* + SiBr(CH₃)₃ → Br* + SiF(CH₃)₃. The surface after is in the lowest form that was found with the ligand on that atom, and not the path's own. Its own record lists a doubt.", "r²SCAN+rVV10": -0.1, "rev-vdW-DF2": 0.03, "RPBE": 0.12, "HSE06-D3(BJ)": -0.24, "ωB97M-V": -0.13}, {"member": "SiBr₄", "note": "F* + SiBr₄ → Br* + SiFBr₃. Its own record lists a doubt.", "r²SCAN+rVV10": -0.22, "HSE06-D3(BJ)": -0.34, "rev-vdW-DF2": -0.07, "RPBE": 0.02, "ωB97M-V": -0.26}, {"member": "TiBr₄", "note": "F* + TiBr₄ → Br* + TiFBr₃.", "r²SCAN+rVV10": 0.15, "HSE06-D3(BJ)": -0.02, "rev-vdW-DF2": 0.24, "RPBE": 0.26, "ωB97M-V": 0.06}], "agreement": {"margin": 0.03, "all methods but RPBE": {"on_each_member's_sign": {"agree": 3, "disagree": 0, "too_close_to_tell": 2}, "on_each_pair's_order": {"agree": 10, "disagree": 0}}, "all methods": {"on_each_member's_sign": {"agree": 2, "disagree": 1, "too_close_to_tell": 2}, "on_each_pair's_order": {"agree": 10, "disagree": 0}}, "HSE06-D3(BJ) against r²SCAN+rVV10": {"on_each_member's_sign": {"agree": 4, "disagree": 0, "too_close_to_tell": 1}, "on_each_pair's_order": {"agree": 10, "disagree": 0}, "mean_difference": -0.176, "mean_absolute_difference_as_percent_of_the_mean_size": 75.9, "mean_absolute_difference_in_changes_between_members_as_percent_of_their_mean_size": 19.4}, "rev-vdW-DF2 against r²SCAN+rVV10": {"on_each_member's_sign": {"agree": 4, "disagree": 0, "too_close_to_tell": 1}, "on_each_pair's_order": {"agree": 10, "disagree": 0}, "mean_difference": 0.116, "mean_absolute_difference_as_percent_of_the_mean_size": 50.0, "mean_absolute_difference_in_changes_between_members_as_percent_of_their_mean_size": 10.3}, "ωB97M-V against r²SCAN+rVV10": {"on_each_member's_sign": {"agree": 5, "disagree": 0}, "on_each_pair's_order": {"agree": 10, "disagree": 0}, "mean_difference": -0.056, "mean_absolute_difference_as_percent_of_the_mean_size": 24.1, "mean_absolute_difference_in_changes_between_members_as_percent_of_their_mean_size": 8.6}, "RPBE against r²SCAN+rVV10": {"on_each_member's_sign": {"agree": 3, "disagree": 1, "too_close_to_tell": 1}, "on_each_pair's_order": {"agree": 10, "disagree": 0}, "mean_difference": 0.188, "mean_absolute_difference_as_percent_of_the_mean_size": 81.0, "mean_absolute_difference_in_changes_between_members_as_percent_of_their_mean_size": 18.9}}}]}